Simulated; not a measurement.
{"material": "HfO2 with La on 6.25% of the cation sites and W on 3.12% of the cation sites, stress-free", "wanted": "its permittivity, stiffness and piezoelectric constants", "series": ["Fluorite oxides with 2 La on cation sites and 1 W on cation sites, in a cell of 32 formula units, stress-free: the host changes", "HfO2 with 2 X on cation sites and 1 W on cation sites, in a cell of 32 formula units, stress-free: the element X changes", "HfO2 with 2n La on cation sites and n W on cation sites, in a cell of 32 formula units, stress-free: the number n changes"], "method": "Plane-wave PAW DFT in our DFT code, at 0 K, in a neutral periodic cell of 32 formula units, Hf29La2WO64, with a smooth cutoff centred at 570 eV (510 in HSE06). Structures were searched with the learned potential PET-MAD, and relaxed on the forces of r²SCAN+rVV10. The cations are in one fixed quasi-random arrangement. The search for the tetragonal phase leans against forms in which Hf and Zr lose their eighth bond, so such a form can lie lower. The cell's edges are relaxed and its angles held, but for the monoclinic one. Values in r²SCAN, PBEsol, LDA and HSE06 are each relaxed again in that functional, on its own lattice. Gaps are between the last filled and the first empty level on four k-points that include Γ, after a search for lower electronic states. Optical permittivities and Born charges are by perturbation theory, on k-points that our DFT code refines. The ions' harmonic response, the stiffness and the Berry phases are by finite differences on the k-point (¼, ¼, ¼), and in HSE06 on those four points.", "definitions": "Permittivities are relative and at fixed strain, stiffnesses are at fixed field, and piezoelectric constants are the proper ones. All are those of one domain, with no part from moving walls, hopping defects or a change of phase. Axes 1, 2 and 3 are x, y and z, which lie along or near each cell's a, b and c. In the polar phase a is the long axis, and c points along the polarisation as counted from the fluorite structure. The tetragonal phase has a cell like the fluorite's, and its fourfold axis is that of its largest shift, which is usually a. d33f is along c, with the plane across it clamped. A mean is a third of the trace. The effective polar frequency is that at which one vibration with all the Born charges' strength would give the ions' part of the permittivity. The shifts are means along axis 3, for a field or a strain along it, and linearity is tested only there. Coordinations are Hoppe's effective ones.", "known_errors": ["Mean errors of r²SCAN+rVV10 against measurements at room temperature, with marks that were set beforehand: monoclinic and polar fluorites' static permittivity, 17% on 4 values (mark 25%); bulk yttria-stabilised zirconia's static permittivity, 21% on 4 values (mark 20%) and 44% on 1 change with doping, which misses; doped tetragonal and cubic films' static permittivity, 41% on 6 values (mark 25%), which misses; yttria-stabilised zirconia's optical permittivity, 9% on 1 value (mark 10%).", "For HfO2 and its alloys alone, the sizes were off by these amounts: static permittivity −31 to +145% (8 values).", "For ZrO2 and its alloys alone, the sizes were off by these amounts: static permittivity −11 to +27% (6 values); optical permittivity +9% (1 value).", "Laboratories differ by up to about half on these permittivities. Stiffnesses, piezoelectric constants, strained films and uncompensated vacancies weren't checked against measurements.", "Against denser k-meshes, in one or two doped cells, the semilocal permittivities, stiffnesses and e33 moved by 0.2% at most, and the shears' e by under 2%, but the one k-point splits tetragonal HfO2's two equal principal values by up to 6%.", "In 16 polar cells VASP, along our DFT code's patterns of shifts, differed on average by 2.9% in the ions' part of ε33, 3.7% in e33 and 0.6% in C33.", "In 3 doped hafnias, the standard deviation between two or three quasi-random arrangements was 0 to 2% in the monoclinic phase's mean static permittivity, 1 to 5% in the polar one's, 18 to 39% in the tetragonal one's and 7 to 43% in e33.", "In 5 doped zirconias, the standard deviation between two or three quasi-random arrangements was 0 to 1% in the monoclinic phase's mean static permittivity, 1 to 10% in the polar one's, 2 to 7% in the tetragonal one's and 3 to 32% in e33."], "doubts": ["Some of these results are doubtful; see the notes after them."], "phases": {"polar orthorhombic (Pca2₁)": {"mean_static_permittivity": {"r²SCAN+rVV10": 23.1, "r²SCAN": 24.2, "PBEsol": 24.6, "LDA": 23.1, "HSE06": 23.5}, "static_permittivity_11_22_33": {"r²SCAN+rVV10": [20.2, 25.5, 23.5], "r²SCAN": [20.8, 27.0, 24.7], "PBEsol": [21.5, 27.6, 24.6], "LDA": [20.5, 25.8, 22.9], "HSE06": [19.9, 26.2, 24.4]}, "mean_optical_permittivity": {"r²SCAN+rVV10": 4.8, "r²SCAN": 4.77, "PBEsol": 5.22, "LDA": 5.25, "HSE06": 4.45}, "e33_C_per_m2": {"r²SCAN+rVV10": -1.61, "r²SCAN": -1.55, "PBEsol": -1.52, "LDA": -1.64, "HSE06": -1.61}, "e31_C_per_m2": {"r²SCAN+rVV10": -2.0, "r²SCAN": -2.49, "PBEsol": -1.92, "LDA": -1.53, "HSE06": -2.71}, "e32_C_per_m2": {"r²SCAN+rVV10": -1.53, "r²SCAN": -1.63, "PBEsol": -1.47, "LDA": -1.37, "HSE06": -1.67}, "e15_C_per_m2": {"r²SCAN+rVV10": -0.27, "r²SCAN": -0.37, "PBEsol": -0.26, "LDA": -0.17, "HSE06": -0.42}, "e24_C_per_m2": {"r²SCAN+rVV10": 0.63, "r²SCAN": 0.56, "PBEsol": 0.66, "LDA": 0.72, "HSE06": 0.43}, "d33_pm_per_V": {"r²SCAN+rVV10": -2.6, "r²SCAN": -2.0, "PBEsol": -2.4, "LDA": -3.1, "HSE06": -2.0}, "d31_pm_per_V": {"r²SCAN+rVV10": -4.2, "r²SCAN": -6.9, "PBEsol": -4.2, "LDA": -2.3, "HSE06": -8.5}, "d32_pm_per_V": {"r²SCAN+rVV10": -1.5, "r²SCAN": -1.4, "PBEsol": -1.6, "LDA": -1.5, "HSE06": -1.3}, "d15_pm_per_V": {"r²SCAN+rVV10": -3.1, "r²SCAN": -4.7, "PBEsol": -3.1, "LDA": -1.8, "HSE06": -5.6}, "d24_pm_per_V": {"r²SCAN+rVV10": 6.9, "r²SCAN": 6.3, "PBEsol": 7.8, "LDA": 8.1, "HSE06": 4.7}, "d33f_pm_per_V": {"r²SCAN+rVV10": -4.33, "r²SCAN": -4.14, "PBEsol": -4.23, "LDA": -4.44, "HSE06": -4.26}, "C11_C22_C33_GPa": {"r²SCAN+rVV10": [354, 391, 376], "r²SCAN": [312, 384, 378], "PBEsol": [340, 375, 363], "LDA": [385, 397, 375], "HSE06": [291, 386, 382]}, "C23_C13_C12_GPa": {"r²SCAN+rVV10": [131, 108, 142], "r²SCAN": [127, 94, 123], "PBEsol": [129, 109, 138], "LDA": [140, 127, 161], "HSE06": [124, 84, 112]}, "C44_C55_C66_GPa": {"r²SCAN+rVV10": [92, 87, 125], "r²SCAN": [90, 78, 118], "PBEsol": [85, 80, 117], "LDA": [91, 90, 129], "HSE06": [91, 74, 116]}, "Hill_bulk_and_shear_moduli_GPa": {"r²SCAN+rVV10": [208, 108], "r²SCAN": [194, 104], "PBEsol": [203, 102], "LDA": [223, 109], "HSE06": [185, 102]}, "gap_eV": {"r²SCAN+rVV10": 2.9, "r²SCAN": 2.95, "PBEsol": 2.55, "LDA": 2.5, "HSE06": 4.16}, "lattice_constants_A": {"r²SCAN+rVV10": [5.263, 5.062, 5.082], "r²SCAN": [5.283, 5.074, 5.098], "PBEsol": [5.259, 5.06, 5.08], "LDA": [5.209, 5.02, 5.036], "HSE06": [5.284, 5.076, 5.099]}, "what_explains_them_in_r²SCAN+rVV10": {"volume_per_cation_site_A3": 33.84, "density_g_per_cm3": 10.214, "by_element": {"La": {"coordination": 6.8, "bond_A": 2.368, "bader_charge_e": 2.15, "mean_born_charge_e": 4.33, "shift_against_O_pm_per_MV_per_cm": 1.01, "shift_against_O_pm_per_percent_of_strain": -2.29}, "Hf": {"coordination": 6.7, "bond_A": 2.132, "bader_charge_e": 2.73, "mean_born_charge_e": 5.23, "shift_against_O_pm_per_MV_per_cm": 0.77, "shift_against_O_pm_per_percent_of_strain": -1.1}, "W": {"coordination": 6.1, "bond_A": 1.964, "bader_charge_e": 3.13, "mean_born_charge_e": 6.57, "shift_against_O_pm_per_MV_per_cm": 0.72, "shift_against_O_pm_per_percent_of_strain": -1.15}, "O": {"coordination": 3.3, "bond_A": 2.127, "bader_charge_e": -1.35, "mean_born_charge_e": -2.61}}, "largest_shear_stress_that_the_held_shape_leaves_GPa": 0.9, "anions'_mean_polar_shift_A": 0.279, "effective_polar_frequency_per_cm": 292, "ions'_part_of_the_permittivity_33": {"linear": 18.8, "between fields of ±1 MV/cm": 18.8}, "with_the_ions_clamped": {"e33_C_per_m2": 0.62, "C33_GPa": 442}, "ions'_part_of_e33_C_per_m2": {"linear": -2.23, "between strains of ±0.5%": -2.23}}}, "tetragonal (P4₂/nmc)": {"mean_static_permittivity": {"r²SCAN+rVV10": 47.1, "r²SCAN": 44.1, "PBEsol": 45.0, "LDA": 29.7, "HSE06": 44.3}, "static_permittivity's_principal_values": {"r²SCAN+rVV10": [22.0, 43.2, 76.3], "r²SCAN": [21.5, 46.6, 64.3], "PBEsol": [23.8, 45.2, 66.0], "LDA": [27.3, 28.4, 33.5], "HSE06": [21.1, 45.3, 66.3]}, "mean_optical_permittivity": {"r²SCAN+rVV10": 4.78, "r²SCAN": 4.75, "PBEsol": 5.2, "LDA": 5.28, "HSE06": 4.45}, "Hill_bulk_and_shear_moduli_GPa": {"r²SCAN+rVV10": [194, 55]}, "gap_eV": {"r²SCAN+rVV10": 3.33, "r²SCAN": 3.34, "PBEsol": 2.95, "LDA": 2.9, "HSE06": 4.54}, "lattice_constants_A": {"r²SCAN+rVV10": [5.215, 5.105, 5.088], "r²SCAN": [5.245, 5.116, 5.1], "PBEsol": [5.205, 5.103, 5.085], "LDA": [5.088, 5.085, 5.068], "HSE06": [5.238, 5.114, 5.101]}, "share_of_Hf_and_Zr_with_eight_bonds_of_those_that_vacancies_allow": {"r²SCAN+rVV10": 0.59, "r²SCAN": 0.55, "PBEsol": 0.59, "LDA": 0.38, "HSE06": 0.55}, "what_explains_them_in_r²SCAN+rVV10": {"volume_per_cation_site_A3": 33.87, "density_g_per_cm3": 10.208, "by_element": {"La": {"coordination": 7.8, "bond_A": 2.414, "bader_charge_e": 2.16, "mean_born_charge_e": 4.27, "shift_against_O_pm_per_MV_per_cm": 3.26}, "Hf": {"coordination": 6.6, "bond_A": 2.135, "bader_charge_e": 2.74, "mean_born_charge_e": 5.27, "shift_against_O_pm_per_MV_per_cm": 2.53}, "W": {"coordination": 4.5, "bond_A": 1.843, "bader_charge_e": 3.1, "mean_born_charge_e": 6.32, "shift_against_O_pm_per_MV_per_cm": 1.02}, "O": {"coordination": 3.2, "bond_A": 2.126, "bader_charge_e": -1.36, "mean_born_charge_e": -2.62}}, "largest_shear_stress_that_the_held_shape_leaves_GPa": 0.5, "anions'_mean_tetragonal_shift_along_a_b_c_A": [0.26, 0.09, 0.02], "effective_polar_frequency_per_cm": 191, "ions'_part_of_the_permittivity_33": {"linear": 71.3, "between fields of ±1 MV/cm": 59.5}}}, "monoclinic (P2₁/c)": {"mean_static_permittivity": {"r²SCAN+rVV10": 18.8, "r²SCAN": 19.6, "PBEsol": 19.8, "LDA": 18.8, "HSE06": 19.0}, "static_permittivity's_principal_values": {"r²SCAN+rVV10": [15.1, 19.8, 21.6], "r²SCAN": [15.7, 20.3, 22.8], "PBEsol": [16.0, 20.6, 23.0], "LDA": [15.1, 19.6, 21.7], "HSE06": [15.4, 19.5, 22.2]}, "mean_optical_permittivity": {"r²SCAN+rVV10": 4.66, "r²SCAN": 4.61, "PBEsol": 5.04, "LDA": 5.09, "HSE06": 4.31}, "Hill_bulk_and_shear_moduli_GPa": {"r²SCAN+rVV10": [161, 91]}, "gap_eV": {"r²SCAN+rVV10": 2.85, "r²SCAN": 2.88, "PBEsol": 2.48, "LDA": 2.46, "HSE06": 4.06}, "lattice_constants_A": {"r²SCAN+rVV10": [5.284, 5.128, 5.218], "r²SCAN": [5.34, 5.155, 5.208], "PBEsol": [5.303, 5.135, 5.207], "LDA": [5.235, 5.086, 5.175], "HSE06": [5.352, 5.166, 5.196]}, "what_explains_them_in_r²SCAN+rVV10": {"angles_deg": [90.0, 90.0, 98.9], "volume_per_cation_site_A3": 34.92, "density_g_per_cm3": 9.899, "by_element": {"La": {"coordination": 6.6, "bond_A": 2.349, "bader_charge_e": 2.14, "mean_born_charge_e": 4.32, "shift_against_O_pm_per_MV_per_cm": 0.56}, "Hf": {"coordination": 6.7, "bond_A": 2.129, "bader_charge_e": 2.72, "mean_born_charge_e": 5.17, "shift_against_O_pm_per_MV_per_cm": 0.56}, "W": {"coordination": 6.0, "bond_A": 1.958, "bader_charge_e": 3.12, "mean_born_charge_e": 6.58, "shift_against_O_pm_per_MV_per_cm": 0.54}, "O": {"coordination": 3.3, "bond_A": 2.127, "bader_charge_e": -1.35, "mean_born_charge_e": -2.58}}, "largest_shear_stress_that_the_held_shape_leaves_GPa": 1.1, "effective_polar_frequency_per_cm": 328, "ions'_part_of_the_permittivity_33": {"linear": 15.0, "between fields of ±1 MV/cm": 15.0}}}}, "changes": {"from": "HfO2, stress-free", "the polar phase's mean static permittivity": {"r²SCAN+rVV10": 2.2, "r²SCAN": 2.6, "PBEsol": 2.3, "LDA": 2.0, "HSE06": 2.7, "methods_agree_on_the_sign": "yes"}, "the polar phase's e33, in C/m²": {"r²SCAN+rVV10": -0.21, "r²SCAN": -0.28, "PBEsol": -0.18, "LDA": -0.17, "HSE06": -0.31, "methods_agree_on_the_sign": "yes"}, "the polar phase's d33 with its plane clamped, in pm/V": {"r²SCAN+rVV10": -0.91, "r²SCAN": -1.04, "PBEsol": -0.81, "LDA": -0.8, "HSE06": -1.15, "methods_agree_on_the_sign": "yes"}, "the tetragonal phase's mean static permittivity": {"r²SCAN+rVV10": -32.5, "r²SCAN": -78.0, "PBEsol": -40.4, "LDA": -26.5, "HSE06": -37.0, "methods_agree_on_the_sign": "yes"}, "the monoclinic phase's mean static permittivity": {"r²SCAN+rVV10": 1.5, "r²SCAN": 2.0, "PBEsol": 1.6, "LDA": 1.3, "HSE06": 2.0, "methods_agree_on_the_sign": "yes"}}, "r²SCAN+rVV10_structure_of_the_polar_phase": {"cell_A": [[10.526, 0.0, 0.0], [0.0, 10.123, 0.0], [0.0, 0.0, 10.164]], "fractional_positions": {"La": "0.9931 0.9982 0.9996; 0.4940 0.5007 0.4982", "Hf": "0.9833 0.9912 0.4989; 0.0147 0.7550 0.7463; 0.0147 0.7561 0.2515; 0.9845 0.4906 0.0021; 0.9852 0.4899 0.5001; 0.0203 0.2573 0.7439; 0.0181 0.2607 0.2549; 0.7645 0.9902 0.7496; 0.7652 0.9898 0.2521; 0.7369 0.7600 0.0065; 0.7328 0.7654 0.5024; 0.7659 0.4888 0.2489; 0.7264 0.2567 0.0017; 0.7367 0.2519 0.4947; 0.4817 0.9906 0.9999; 0.4833 0.9946 0.5000; 0.5091 0.7645 0.7512; 0.5163 0.7614 0.2467; 0.4825 0.4929 0.0008; 0.5133 0.2550 0.7512; 0.5135 0.2561 0.2489; 0.2642 0.9892 0.7489; 0.2665 0.9899 0.2513; 0.2332 0.7533 0.9971; 0.2294 0.7598 0.4982; 0.2657 0.4890 0.7509; 0.2651 0.4914 0.2486; 0.2349 0.2624 0.0034; 0.2369 0.2587 0.4996", "W": "0.7680 0.4884 0.7522", "O": "0.8602 0.8416 0.8662; 0.8804 0.8548 0.6234; 0.8676 0.8566 0.3770; 0.8713 0.8428 0.1330; 0.9281 0.5772 0.8086; 0.8070 0.5836 0.5857; 0.9277 0.5903 0.3248; 0.8154 0.5868 0.0679; 0.8529 0.3626 0.8698; 0.8874 0.3592 0.6276; 0.8688 0.3554 0.3769; 0.8829 0.3560 0.1240; 0.9228 0.0982 0.7994; 0.8145 0.0864 0.5634; 0.9330 0.0907 0.3187; 0.8028 0.0970 0.0803; 0.6165 0.8834 0.8765; 0.6308 0.9111 0.6253; 0.6171 0.8907 0.3771; 0.6311 0.8974 0.1254; 0.6898 0.6352 0.8159; 0.5733 0.6857 0.5828; 0.6770 0.6512 0.3314; 0.5695 0.6611 0.0668; 0.6171 0.3988 0.8700; 0.6560 0.3861 0.6387; 0.6281 0.3812 0.3645; 0.6298 0.3949 0.1213; 0.6762 0.1541 0.8261; 0.5625 0.1690 0.5672; 0.6777 0.1509 0.3236; 0.5581 0.1630 0.0675; 0.3649 0.8562 0.8761; 0.3822 0.8592 0.6270; 0.3659 0.8540 0.3766; 0.3869 0.8554 0.1236; 0.4348 0.5926 0.8189; 0.3040 0.6004 0.5824; 0.4262 0.5953 0.2949; 0.3138 0.5860 0.0612; 0.3687 0.3566 0.8768; 0.3750 0.3452 0.6319; 0.3621 0.3492 0.3672; 0.3813 0.3552 0.1237; 0.4309 0.0880 0.8188; 0.3147 0.0872 0.5678; 0.4338 0.0867 0.3186; 0.3130 0.0874 0.0694; 0.1258 0.8798 0.8626; 0.1294 0.8938 0.6219; 0.1136 0.8946 0.3739; 0.1451 0.8776 0.1330; 0.1724 0.6469 0.8242; 0.0567 0.6621 0.5669; 0.1780 0.6558 0.3244; 0.0598 0.6608 0.0676; 0.1127 0.3878 0.8765; 0.1337 0.3959 0.6247; 0.1169 0.3946 0.3779; 0.1314 0.4078 0.1259; 0.1776 0.1518 0.8282; 0.0676 0.1612 0.5685; 0.1825 0.1567 0.3227; 0.0743 0.1820 0.0824"}}, "notes_on_the_results": {"doubts": ["In every method the tetragonal cell has distorted with the cell's own period, and only 38 to 59% of the Hf and Zr that could have eight bonds keep them. That can halve its permittivity."]}, "run_times": ["one phase's search with PET-MAD, and its r²SCAN+rVV10 relaxations in our DFT code, 6 runs (96 atoms): 193 to 877 s each on 8 vCPUs (AMD EPYC, Intel Xeon).", "r²SCAN+rVV10 relaxations and responses to fields and strains, for 3 phases, in our DFT code (96 atoms): 6,415 s on 16 vCPUs (AMD EPYC).", "the phases relaxed again in r²SCAN, in our DFT code, with steps from PET-MAD (96 atoms): 273 s on 8 vCPUs (AMD EPYC).", "r²SCAN relaxations and responses to fields and strains, for 3 phases, in our DFT code (96 atoms): 2,828 s on 16 vCPUs (Intel Xeon).", "the phases relaxed again in PBEsol, in our DFT code, with steps from PET-MAD (96 atoms): 153 s on 8 vCPUs (AMD EPYC).", "PBEsol relaxations and responses to fields and strains, for 3 phases, in our DFT code (96 atoms): 1,475 s on 16 vCPUs (AMD EPYC).", "the phases relaxed again in LDA, in our DFT code, with steps from PET-MAD (96 atoms): 568 s on 8 vCPUs (Intel Xeon).", "LDA relaxations and responses to fields and strains, for 3 phases, in our DFT code (96 atoms): 4,655 s on 16 vCPUs (Intel Xeon).", "HSE06 relaxations and responses to fields and strains, for 3 phases, in our DFT code (96 atoms): 553 s on one H100."]}